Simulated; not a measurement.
{"step": "SiF4* → SiF3* + F*", "covered_by": "Si*, 24 in the cell, or 15.2 a nm²", "face": "MnP-type RhSi(011)", "about": "Part of a network of reactions for the thermal atomic layer deposition of RhSi on itself. The slab was cut from the crystal at rev-vdW-DF2's lattice (a = 5.570, b = 3.107, c = 6.393 Å), and is 7.0 Å thick, with its lowest 50% of atoms held and Si outermost. In rev-vdW-DF2 it had the lowest surface energy of 38 endings of 9 low-index faces that aren't polar, each in its smallest cell, at chemical potentials midway between those of the film's equilibria with its two neighbouring solids. In rev-vdW-DF2's tests of this slab with Cl, CO and an adatom, a finer k-mesh than the energies' moved an energy of adsorption by up to 0.02 eV (1.2%), and more held layers by 0.05 eV (3.8%), where the percentages are of those energies' mean size. The film is taken to be this form of the crystal, though it may grow in another, or be amorphous.", "method": "Plane-wave PAW DFT in our DFT code. rev-vdW-DF2 made the structures and vibrations, from starts that learned potentials proposed, and r²SCAN+rVV10, optB88-vdW and RPBE are single points on those structures. optB88-vdW is close kin to rev-vdW-DF2, so their agreement shows little. RPBE has no dispersion, so it binds large fragments too weakly, to the slab and to each other. A star marks what is adsorbed. Energies are electronic, with no zero-point energy unless they say so. PET-MAD ran with D3 dispersion. The slab is Rh48Si48, with its lowest 48 atoms held, in a cell of 1.58 nm² by 27.5 Å, with a dipole correction. Its k-mesh is 2×2 shifted for structures and 2×2 shifted for energies, which are extrapolated from a Gaussian smearing of 0.2 eV. Each energy had a search for lower electronic states. rev-vdW-DF2's also tested for a magnet, and the other methods have spin only where it found one. In a bond or a structure the slab's atoms are marked (s) and the layer's (l), and z is from the slab's highest atom under the layer alone. Atoms count as bonded within 1.22 times the sum of their covalent radii plus 0.1 Å, and hollows of different stacking aren't told apart. Wavenumbers are with the slab held still, so by the reduced mass the stretch of a bond to one of its atoms is too low, by up to about half where that atom is much the lighter. The layer is held still too, so the stretch of a heavy atom's bond to one of its light atoms can be several times too low. The layer serves as the surface. Its atoms stay near their places in the lowest arrangement found in which all touch the slab, and none of the slab's moves by over about 1.8 Å. Each energy is taken against that layer alone. Whatever the equation names is added to the whole layer. Whether such a layer would form, or last at a process's temperature, isn't tested here. Each reactant and product is at its lowest found, in a cell of its own with the whole layer. But SiF4* was sought by landing the free molecule, so a lower form may lie behind a barrier. A path may pass through such a form, and the values still count from the given one.", "the_layer_alone_in_rev-vdW-DF2": {"copies_by_their_bonds": {"Si to 2 Rh and 1 Si": 8, "Si to 1 Si": 7, "Si to 1 Rh and 1 Si": 5, "Si to 1 Rh and 2 Si": 4}, "contacts_of_bonding_length_between_copies": {"Si–Si": 34}}, "search": "The learned potential PET-MAD began 18 scans and 40 guesses with the bonds half made, and refined the lowest. DFT tried 2 of its lowest paths, and a lower one may exist. Moves between sites are taken to be faster than the step.", "known_errors": ["Against 15 barriers of small molecules on Ru, Rh, Ir and NiAl, derived from measurements (three are those of functionals that match molecular beams, one of them RPBE), the mean absolute error was 0.41 eV (46% of the mean size) in rev-vdW-DF2, 0.50 (55%) in r²SCAN+rVV10, 0.35 (39%) in optB88-vdW and 0.16 (18%) in RPBE. On average rev-vdW-DF2 put the 7 from the gas 0.56 eV (77%) too low, the 5 splittings on the surface 0.29 eV (31%) too low and the 3 recombinations 0.28 eV (22%) too high. In rev-vdW-DF2, 29 differences between them of over 0.2 eV (0.87 on average) were 58% off, and 86% had the right sign. So rev-vdW-DF2 missed our pass mark (0.2 eV and 25%, with differences under 50% off and 85% right in sign). RPBE met it. Trends between faces are barely tested. No measured case had a halogen, a precursor or a large ligand, or was on Mo or a silicide.", "That check is of clean faces. Among spectators only two values were checked, water's binding among O on Ru and CO's barrier to burning among O on Rh (with 0.44 of a layer, against the measured 0.5), and the mean absolute error was 0.18 eV (20% of the mean size) in rev-vdW-DF2, 0.33 (37%) in r²SCAN+rVV10, 0.18 (21%) in optB88-vdW and 0.27 (30%) in RPBE. These are too few for a pass.", "A lower arrangement may exist. A fragment that is no step's reactant has seldom had such a start.", "Of 161 random states and tops on covered faces, a search twice as long from another seed found one lower by over 0.1 eV for 29 (18%), by 1.12 eV at most, and only a higher one for 25. It found one for 1 of the 2 that had none.", "In 14 random cases with no spin in the narrower cells, VASP's r²SCAN+rVV10 gave the saddles' heights over their two ends within 0.008 eV of this program's on average (1.0% of their mean size), and 0.04 eV at worst."], "outcome": "The top is a saddle that was converged on DFT's forces, with a negative curvature along its mode. DFT relaxations from its two sides gave the structures before and after it. Those could stop at 0.05 eV/Å, so either may be a shelf and no true minimum.", "top_above_the_reactants_eV": {"covered": {"rev-vdW-DF2": 0.83, "r²SCAN+rVV10": 0.85, "optB88-vdW": 0.87, "RPBE": 1.0, "range": "0.17 eV, 19% of their mean size (0.04 eV without RPBE)"}, "clean": {"rev-vdW-DF2": 0.69, "r²SCAN+rVV10": 0.68, "optB88-vdW": 0.74, "RPBE": 1.04}}, "top_above_the_free_molecule_eV": {"covered": {"rev-vdW-DF2": 0.58, "r²SCAN+rVV10": 0.56, "optB88-vdW": 0.53, "RPBE": 1.1, "range": "0.57 eV, 82% of their mean size (0.05 eV without RPBE)", "signs": "agree"}, "clean": {"rev-vdW-DF2": 0.46, "r²SCAN+rVV10": 0.38, "optB88-vdW": 0.42, "RPBE": 1.14}}, "top_above_the_products_eV": {"covered": {"rev-vdW-DF2": 1.54, "r²SCAN+rVV10": 1.6, "optB88-vdW": 1.52, "RPBE": 1.74, "range": "0.22 eV, 14% of their mean size (0.08 eV without RPBE)"}, "clean": {"rev-vdW-DF2": 1.72, "r²SCAN+rVV10": 1.78, "optB88-vdW": 1.74, "RPBE": 1.73}}, "reaction_energy_eV": {"covered": {"rev-vdW-DF2": -0.72, "r²SCAN+rVV10": -0.75, "optB88-vdW": -0.65, "RPBE": -0.74, "range": "0.10 eV, 14% of their mean size (0.10 eV without RPBE)", "signs": "agree"}, "clean": {"rev-vdW-DF2": -1.02, "r²SCAN+rVV10": -1.1, "optB88-vdW": -1.0, "RPBE": -0.69}}, "rise_of_the_top_from_the_clean_face_eV": {"rev-vdW-DF2": 0.12, "r²SCAN+rVV10": 0.18, "optB88-vdW": 0.11, "RPBE": -0.04, "range": "0.22 eV, 196% of their mean size (0.07 eV without RPBE)", "signs": "differ, but only by RPBE's"}, "rates": {"about": "By transition-state theory, at kT/h over the highest in free energy of the top and the two sides, with no tunnelling, diffusion or count of equivalent paths. Where two fragments meet, a constant is per site, and is to be multiplied by both coverages. The adsorbate's atoms vibrate harmonically on a rigid slab, with imaginary modes and those under 50 cm⁻¹ raised to that, which understates the entropy of what is loosely bound. They leave out the layer's own vibrations and the entropy of its arrangements.", "°C": [200, 300, 400], "forward": {"rev-vdW-DF2_zero_point_change_to_the_top_eV": -0.05, "rev-vdW-DF2_prefactor_over_the_top_at_300_°C_per_s": "5.4e+11", "log10_rate_constant_per_s": {"rev-vdW-DF2": [3.4, 4.9, 5.9], "r²SCAN+rVV10": [3.1, 4.7, 5.7], "optB88-vdW": [3.0, 4.5, 5.6], "RPBE": [1.6, 3.4, 4.6], "range": [1.8, 1.5, 1.3], "range_without_RPBE": [0.4, 0.4, 0.3]}}, "backward": {"rev-vdW-DF2_zero_point_change_to_the_top_eV": -0.02, "rev-vdW-DF2_prefactor_over_the_top_at_300_°C_per_s": "2.4e+12", "log10_rate_constant_per_s": {"rev-vdW-DF2": [-3.9, -1.1, 0.9], "r²SCAN+rVV10": [-4.5, -1.5, 0.6], "optB88-vdW": [-3.6, -0.8, 1.1], "RPBE": [-6.0, -2.8, -0.5], "range": [2.4, 2.0, 1.6], "range_without_RPBE": [0.9, 0.7, 0.5]}}, "from_the_gas": {"about": "Of an ideal gas that is trapped at every collision, and then either leaves or takes this step, on 15 sites a nm².", "collisions_per_site_and_s_at_10_Pa": [7900.0, 7200.0, 6600.0], "log10_chance_per_collision": {"rev-vdW-DF2": [-9.3, -8.1, -7.2], "r²SCAN+rVV10": [-9.1, -7.9, -7.0], "optB88-vdW": [-8.8, -7.6, -6.8], "RPBE": [-14.9, -12.7, -11.1], "range": [6.1, 5.1, 4.3], "range_without_RPBE": [0.5, 0.5, 0.4]}}}, "in_rev-vdW-DF2": {"apart": {"SiF4*": "no bond to the slab", "F*": "F to 1 Si", "SiF3*": "Si to 1 Si"}, "along_the_path": {"before": {"eV_against_the_top_on_the_structures_mesh": -0.79, "parting_Si2–F4_Å": 1.57, "bonded": "no bond to the slab"}, "top": {"eV_against_the_top_on_the_structures_mesh": 0.0, "parting_Si2–F4_Å": 1.76, "bonded": "Si to 1 Si; F to 1 Si"}, "after": {"eV_against_the_top_on_the_structures_mesh": -1.08, "parting_Si2–F4_Å": 2.91, "bonded": "Si to 1 Si; F to 1 Si"}}, "at_the_top": {"bonds_to_the_slab_Å": {"Si2–Si(l)": [2.56], "F4–Si(l)": [2.01]}, "own_bonds_Å": {"F1–Si2": 1.62, "Si2–F3": 1.61, "Si2–F4": 1.76, "Si2–F5": 1.61}, "bader_charge_e": -0.47, "bader_charges_e": {"F1": -0.86, "Si2": 2.97, "F3": -0.85, "F4": -0.9, "F5": -0.83}, "work_function_eV": {"the_layer_alone": 4.76, "with_it": 5.26}, "wavenumbers_cm-1": "108i 27 42 63 99 110 195 223 321 378 412 462 739 827 884", "structure_Å": "F1 0.00 0.00 3.95; Si2 -0.22 1.57 4.26; F3 -1.67 2.14 4.69; F4 1.07 2.65 3.75; F5 0.42 1.58 5.73; Si(l) -1.20 1.70 1.89; Si(l) 1.82 2.80 1.89"}}, "notes": ["SiF4* is taken as it lands from the gas, with no full bond from its Si to the slab. A form with one may be much lower, and may be the one in which it lands on another face.", "The two faces' tops are bound in unlike ways, so their difference includes a change of path.", "In RPBE the reactant lies above the free molecule at this structure, so barriers and rates from that state mean little there."], "run_times": ["a search for a fragment's layers with the learned potential PET-MAD (132 atoms): 6,828 s on 16 vCPUs (AMD EPYC).", "anneals by molecular dynamics, and relaxations with a learned potential, and not DFT (120 atoms): 67 s on one shared H100.", "relaxations with a learned potential, and not DFT (120 atoms): 1 s on one shared H100.", "rev-vdW-DF2 relaxation of a slab in our DFT code, 5 runs (120 atoms): 104 to 154 s each on 16 vCPUs (AMD EPYC, Intel Xeon).", "rev-vdW-DF2 single point on a slab in our DFT code, with a search for lower electronic states, 4 runs (120 to 125 atoms): 88 to 999 s each on 16 vCPUs (AMD EPYC, Intel Xeon).", "a search for a fragment's poses with the learned potential PET-MAD (125 atoms): 920 s on 16 vCPUs (AMD EPYC).", "a search for a step's saddles with the learned potential PET-MAD, 2 runs (125 atoms): 2,597 to 3,626 s each on 16 vCPUs (AMD EPYC, Intel Xeon).", "rev-vdW-DF2 search for a saddle and its ends in our DFT code, with the learned potential PET-MAD choosing the steps (125 atoms): 2,059 s on 16 vCPUs (Intel Xeon).", "r²SCAN+rVV10 single point on a slab in our DFT code, with a search for lower electronic states, 2 runs (120 to 125 atoms): 208 to 258 s each on 16 vCPUs (AMD EPYC, Intel Xeon).", "optB88-vdW single point on a slab in our DFT code, with a search for lower electronic states, 2 runs (120 to 125 atoms): 79 to 94 s each on 16 vCPUs (Intel Xeon).", "RPBE single point on a slab in our DFT code, with a search for lower electronic states, 2 runs (120 to 125 atoms): 31 to 33 s each on 16 vCPUs (AMD EPYC).", "rev-vdW-DF2 force constants of an adsorbate by finite differences in our DFT code (125 atoms): 1,288 s on 16 vCPUs (Intel Xeon)."]}